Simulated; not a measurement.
{"formula": "Sc2(CN2)3", "space_group": "R-3c", "property": "surface energy and band edges", "of": {"face": "(0 1 -1 2)", "termination": "N, with C at 0.54 Å beneath it as cut"}, "method": {"name": "r²SCAN on a slab, with HSE06 for the band edges that are marked so", "program": "dft", "known_error": "In our tests on ten faces, ionisation energies were on average 0.4 eV off in HSE06 and 0.8 in r²SCAN, and up to 1.1 and 1.7 too low (MgO), and seven faces' affinities 0.3 and 0.4 eV off on average, and up to 0.9 and 1.2; the surface energy is untested."}, "notes": ["The band edges are the crystal's own, and leave out the face's states in the gap.", "The cut breaks 6.6 Sc–N (2.18 Å) bonds per nm², for the two new faces together.", "The slab is bare and stoichiometric. A learned potential (PET-OMat) chose its cut and starting positions, from which r²SCAN relaxed it, with its middle held. A reconstruction may have been missed.", "The remaining notes are on the crystal's structure and ground state.", "The gap in r²SCAN is typically 20 to 30% too narrow, by our tests."], "values": {"surface_energy_J_per_m2": 0.55, "ionisation_energy_eV": 6.98, "electron_affinity_eV": 3.3, "ionisation_energy_hse06_eV": 7.51, "electron_affinity_hse06_eV": 2.84, "gap_at_face_eV": 3.32, "filled_surface_states_above_valence_top_eV": 0.36, "tensile_surface_stress_averaged_over_directions_N_per_m": 0.0, "outer_atoms_move_out_from_slab_middle_A": {"N": -0.17}}, "structure": {"cell": {"a": 5.958, "c": 28.96}, "sites": [["Sc", "12c", 0, 0, 0.1649], ["C", "18e", 0.3026, 0, 0.25], ["N", "36f", 0.0011, 0.4021, 0.957]], "relaxed_in": "r²SCAN", "starting_structure": "a calculated one from the Materials Project", "slab": {"atoms": 110, "thickness_A": 24.3, "surface_cell": {"a": 5.96, "b": 10.25, "gamma": 90.0}}}, "ground_state": {"method": "r²SCAN", "program": "dft", "energy_above_hull_meV_per_atom": 0, "magnetic_order": "none"}, "run_times": {"this_property": ["The learned potential PET-OMat, first guess at the structure, which DFT may not use (22 atoms): 8 s on 4 vCPUs (AMD EPYC).", "The learned potential PET-OMat, screening and relaxations of candidate slabs, 4 runs: from 2.1 min (at most 128 atoms, 1 face) to 14 min (at most 128 atoms, 12 faces) on 16 vCPUs (AMD EPYC), summing to 25 min.", "r²SCAN relaxation in a fixed cell, 6 runs (cell with vacuum): from 25 s (66 atoms, 6 k-points, 5 steps) to 96 s (132 atoms, 4 k-points, 5 steps) on 16 vCPUs (AMD EPYC), summing to 4.2 min.", "r²SCAN single point, 9 runs (cell with vacuum): from 15 s (66 atoms, 6 k-points) to 38 s (132 atoms, 4 k-points) on 16 vCPUs (AMD EPYC), summing to 3.6 min.", "r²SCAN single point, 3 runs (22 atoms): from 10 s (36 k-points) to 12 s (40 k-points) on 4 vCPUs (AMD EPYC), summing to 33 s.", "r²SCAN single point with band energies, 3 runs (cell with vacuum): from 68 s (88 atoms, 8 k-points, bands at 22 k-points) to 77 s (110 atoms, 8 k-points, bands at 18 k-points) on 16 vCPUs (AMD EPYC), summing to 3.7 min.", "r²SCAN single point with band energies, 2 runs (22 atoms, bands at 1 k-point): 6 s (25 k-points) and 6 s (36 k-points) on 4 vCPUs (AMD EPYC).", "HSE06 single point with band energies (22 atoms, 25 k-points, bands at 6 k-points): 18 s on 16 vCPUs (AMD EPYC).", "HSE06 single point, 3 runs (cell with vacuum): from 22 min (66 atoms, 6 k-points) to 76 min (88 atoms, 4 k-points) on 16 vCPUs (AMD EPYC), summing to 2.1 h.", "Together these used 44 vCPU-hours.", "These runs were for 3 cuts of its faces together."]}}